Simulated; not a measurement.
{"material": "amorphous SiO₂/largely crystalline HfO₂ with an oxide layer of 75% Ba and 25% Dy", "family": "dipole layers between amorphous silica and largely crystalline hafnia", "design": {"dopant": "Ba", "codopant": "Dy", "share": 25}, "added_cations_1e14_per_cm2": {"Ba": 5.44, "Dy": 1.81}, "method": "Learned potentials made this structure. NEP89 quenched the two films, and PET-MAD relaxed them, and then, with every mass set to 25 u, melted the middle of the stack at 5000 K, held it at 3200 K for 4.5 ps, cooled it to 1400 K in 9 ps and then to 100 K, and relaxed it. r²SCAN in our DFT code at 500 eV (PAW, Γ point, dipole correction) then relaxed it for up to 12 steps, towards 0.12 eV/Å. Atoms tagged 0 stayed where the potentials put them, and those tagged 2 moved as one body. The undoped stacks' and crystalline oxides' values were calculated beforehand in our DFT code, with the same PAW files. A threshold shift is the vacuum step of a blank, which is the same stack with a layer of HfO₂, less this stack's. The learned potential is poor for open 4f shells, so it melted Y in place of Dy, and only the DFT relaxation tells the two apart. There Dy is trivalent, with its 4f electrons held in the core, so their levels are left out of the gap.", "check_against_measurements": "This method missed its check: for six elements, differences between mean shifts were 0.32 V off, where 0.25 was allowed and predicting no change gives 0.44. That supports a large change's direction, and not its size. The other quantities are unchecked. No measured shift was compared for Ba. Measured with Dy alone, in other stacks: about −0.25 V from a 1 nm cap, of which an unknown share reached the interface (Van Elshocht et al., Journal of Vacuum Science and Technology B 27, 209, 2009).", "limits": "There is no silicon channel, gate metal or fixed charge, and the layer was put at the interface by hand. The potentials have no explicit long-range electrostatics. PET-MAD's energies favour large dipoles more than r²SCAN's do, so it probably exaggerates differences between layers. The slab's free faces can set its gap. The melt's height is fixed by an assumed volume for each oxide, which the added thickness mostly repeats.", "note": "This is one small glass. Its step scatters from glass to glass by 0.6 to 1.2 V, depending on the layer, so only the mean of many is a prediction. A state's shares are as our DFT code divides it among the atoms, and another division would give other shares.", "caution": "Some of these results are doubtful; see the notes after them.", "zero_of_the_shifts": "The blank only adds HfO₂ to HfO₂, which should shift nothing, yet its vacuum step lies 0.26 ± 0.05 V from that of the stack with no layer, for an unknown cause. So the zero of these shifts is unsure by about that much, and those from the blank were mostly more negative than the measured ones.", "threshold_shift_of_all_cells_V": {"mean": -1.202, "standard_error": 0.08, "cells": 128, "mean_from_the_stack_with_no_layer": -0.937}, "r2SCAN": {"vacuum_step_hafnia_less_silica_eV": -0.178, "slab_gap_eV": 4.028, "highest_filled_state_shares": {"O": 0.95, "Si": 0.0, "Hf": 0.02, "Ba": 0.01, "Dy": 0.02}, "lowest_empty_state_shares": {"O": 0.64, "Si": 0.1, "Hf": 0.12, "Ba": 0.12, "Dy": 0.02}, "threshold_shift_V": -1.112, "largest_force_left_eV_per_angstrom": 0.112, "dopants": {"Ba": {"effective_coordination_number": 5.91, "oxygen_bond_angstrom": 2.71, "share_of_its_oxygens_on_Si": 0.46, "share_of_its_oxygens_on_Hf": 0.64}, "Dy": {"effective_coordination_number": 4.7, "oxygen_bond_angstrom": 2.249, "share_of_its_oxygens_on_Si": 0.56, "share_of_its_oxygens_on_Hf": 0.44}}, "Si_O_Si_bridges": 42, "oxygens_on_one_Si": 12, "O_O_bonds": 0}, "structure_from_the_learned_potentials": {"cell_angstrom": [10.5, 10.5, 29.0], "elements": "O O O Si O Si Si Si Si O O O Si O O Si O O Si O Si O O Si O Si O Si O Si O O O O O Si O O Si O Si O O O O O O Si O O O O O O O Si O Si Si Si Si O Si O O O O O Si O O O O Hf O Hf Hf O O O O O O O O O Hf Hf O O O Hf O Hf O O O O Hf O Hf O O O Hf O Hf Hf O O O O Hf Hf Hf O Hf Hf O Hf O O O Hf Hf Hf O O O Hf O Hf O O O O O O O O Hf O O O Ba O O Ba O O O O Ba O Ba Ba Ba Dy O Dy O", "tags": "10100111100101111100001100001000111111010101001000010001111010110101010022122122122221112121112222212211211121221221111211112212122111212111122211111111111111111", "positions_angstrom": [[2.521, 4.986, 10.173], [8.64, 5.703, 7.295], [1.863, 9.701, 8.945], [5.654, 4.928, 6.486], [6.681, 10.021, 8.595], [6.008, 0.943, 8.892], [2.308, 4.96, 14.333], [2.814, 6.146, 11.268], [1.474, 4.744, 8.954], [6.353, 4.644, 7.932], [8.553, 8.902, 7.177], [1.048, 3.012, 11.746], [1.719, 0.686, 8.276], [8.813, 10.277, 14.716], [8.119, 5.009, 9.688], [8.481, 8.808, 15.327], [8.304, 0.45, 12.174], [1.425, 1.593, 9.577], [2.967, 1.622, 5.707], [2.766, 3.223, 5.396], [8.082, 9.222, 8.675], [2.188, 3.916, 7.765], [8.015, 7.772, 9.429], [0.43, 2.622, 10.354], [8.873, 7.211, 5.148], [7.969, 4.474, 8.142], [9.904, 9.843, 5.136], [2.728, 4.519, 6.35], [3.744, 4.879, 15.079], [0.227, 0.651, 5.677], [0.451, 7.987, 6.518], [4.494, 1.259, 5.214], [9.446, 2.1, 10.593], [9.421, 7.669, 14.601], [7.097, 1.628, 9.902], [2.697, 8.327, 9.139], [0.198, 3.908, 9.42], [6.885, 6.669, 11.522], [8.563, 2.838, 5.754], [3.148, 10.095, 11.655], [8.208, 5.837, 5.725], [4.727, 0.689, 9.853], [2.876, 1.287, 7.302], [9.034, 2.268, 14.191], [8.455, 3.114, 7.368], [5.592, 3.574, 5.62], [2.205, 5.768, 12.763], [9.53, 8.482, 5.964], [0.432, 0.506, 7.293], [6.58, 5.996, 5.677], [1.726, 0.815, 5.015], [2.091, 7.472, 10.471], [4.114, 5.325, 6.611], [0.811, 6.047, 8.304], [7.326, 1.817, 5.339], [8.15, 6.494, 10.465], [4.349, 6.558, 11.384], [4.404, 9.815, 10.709], [5.555, 7.467, 12.024], [1.43, 6.865, 7.052], [9.24, 0.841, 13.507], [1.761, 5.754, 5.901], [8.383, 0.926, 10.608], [8.96, 10.173, 9.703], [8.563, 4.352, 5.069], [4.191, 8.706, 9.518], [5.712, 1.647, 7.453], [5.609, 9.063, 11.536], [5.797, 2.002, 5.882], [9.465, 6.526, 11.374], [2.737, 7.598, 7.682], [9.898, 2.016, 5.373], [8.274, 3.088, 22.171], [9.747, 10.087, 23.556], [3.061, 0.6, 14.587], [9.749, 3.087, 23.556], [1.91, 8.337, 22.453], [9.505, 8.582, 19.881], [0.543, 4.835, 23.924], [3.023, 6.587, 22.168], [6.672, 3.555, 18.015], [5.744, 6.589, 21.974], [8.602, 1.338, 23.985], [3.351, 4.837, 23.982], [8.272, 6.59, 22.172], [5.7, 0.994, 15.276], [5.891, 3.166, 19.84], [4.195, 2.188, 14.97], [0.542, 8.338, 23.927], [7.065, 4.869, 20.318], [5.743, 10.087, 21.975], [5.764, 10.304, 19.839], [1.296, 6.955, 17.83], [0.418, 6.528, 19.845], [0.496, 3.086, 21.968], [5.791, 1.337, 23.931], [3.025, 3.087, 22.168], [8.602, 8.339, 23.985], [4.497, 3.086, 23.558], [4.58, 1.661, 19.598], [7.16, 1.338, 22.46], [3.35, 1.338, 23.981], [4.005, 9.867, 18.928], [1.753, 1.206, 20.375], [7.162, 4.838, 22.458], [9.415, 6.594, 18.342], [5.558, 6.37, 19.877], [0.372, 10.09, 19.892], [0.494, 10.086, 21.969], [4.55, 4.632, 19.764], [0.494, 6.588, 21.969], [8.603, 4.84, 23.984], [10.19, 6.708, 16.36], [7.158, 8.338, 22.461], [1.912, 4.835, 22.453], [9.721, 1.149, 19.643], [2.832, 8.414, 18.075], [2.908, 1.219, 18.627], [9.639, 4.762, 19.969], [4.494, 10.087, 23.559], [1.647, 8.279, 20.244], [4.046, 7.065, 18.845], [6.828, 6.565, 18.26], [8.336, 4.787, 18.364], [1.911, 1.338, 22.452], [9.748, 6.588, 23.556], [3.437, 2.142, 16.909], [5.792, 4.836, 23.928], [1.643, 5.006, 20.238], [4.495, 6.586, 23.559], [5.746, 3.086, 21.974], [8.012, 8.242, 18.629], [3.705, 8.454, 16.328], [6.984, 9.944, 18.299], [3.35, 8.337, 23.98], [6.632, 8.324, 20.284], [0.542, 1.338, 23.924], [6.946, 1.382, 20.362], [1.513, 10.18, 18.117], [6.904, 8.626, 15.478], [0.112, 2.955, 19.738], [3.022, 10.087, 22.169], [8.271, 10.088, 22.172], [5.79, 8.337, 23.934], [0.252, 8.536, 12.177], [5.295, 7.582, 13.6], [9.152, 8.651, 16.841], [9.824, 4.508, 13.149], [1.72, 3.438, 14.308], [8.756, 5.369, 16.262], [4.142, 2.552, 13.071], [0.288, 0.488, 13.175], [6.011, 6.175, 15.65], [9.461, 3.205, 17.944], [7.696, 1.469, 16.852], [0.761, 1.743, 15.999], [2.942, 4.786, 17.812], [2.4, 1.478, 12.58], [1.521, 2.757, 18.376], [4.816, 9.497, 14.832], [1.131, 5.812, 15.157]]}, "structure_after_r2SCAN": {"cell_angstrom": [10.5, 10.5, 29.0], "elements": "O O O Si O Si Si Si Si O O O Si O O Si O O Si O Si O O Si O Si O Si O Si O O O O O Si O O Si O Si O O O O O O Si O O O O O O O Si O Si Si Si Si O Si O O O O O Si O O O O Hf O Hf Hf O O O O O O O O O Hf Hf O O O Hf O Hf O O O O Hf O Hf O O O Hf O Hf Hf O O O O Hf Hf Hf O Hf Hf O Hf O O O Hf Hf Hf O O O Hf O Hf O O O O O O O O Hf O O O Ba O O Ba O O O O Ba O Ba Ba Ba Dy O Dy O", "tags": "10100111100101111100001100001000111111010101001000010001111010110101010022122122122221112121112222212211211121221221111211112212122111212111122211111111111111111", "positions_angstrom": [[2.662, 5.031, 10.036], [8.64, 5.703, 7.295], [1.888, 9.716, 8.97], [5.654, 4.928, 6.486], [6.681, 10.021, 8.595], [6.064, 0.977, 8.876], [2.727, 5.068, 14.083], [3.096, 6.183, 11.081], [1.508, 4.766, 8.945], [6.353, 4.644, 7.932], [8.553, 8.902, 7.177], [1.167, 3.155, 11.667], [1.719, 0.686, 8.276], [9.323, 10.505, 14.528], [8.156, 4.986, 9.674], [8.899, 8.972, 14.906], [8.387, 0.517, 12.097], [1.488, 1.598, 9.593], [2.967, 1.622, 5.707], [2.766, 3.223, 5.396], [8.082, 9.222, 8.675], [2.188, 3.916, 7.765], [8.043, 7.762, 9.396], [0.49, 2.677, 10.342], [8.873, 7.211, 5.148], [7.969, 4.474, 8.142], [9.904, 9.843, 5.136], [2.728, 4.519, 6.35], [4.222, 4.899, 14.704], [0.227, 0.651, 5.677], [0.451, 7.987, 6.518], [4.494, 1.259, 5.214], [9.524, 2.121, 10.515], [9.937, 7.893, 14.2], [7.184, 1.678, 9.816], [2.8, 8.379, 9.084], [0.232, 3.925, 9.376], [7.143, 6.641, 11.572], [8.563, 2.838, 5.754], [3.564, 10.008, 11.79], [8.208, 5.837, 5.725], [4.812, 0.749, 9.876], [2.876, 1.287, 7.302], [9.35, 2.444, 13.898], [8.455, 3.114, 7.368], [5.592, 3.574, 5.62], [2.581, 5.823, 12.57], [9.53, 8.482, 5.964], [0.432, 0.506, 7.293], [6.58, 5.996, 5.677], [1.726, 0.815, 5.015], [2.302, 7.514, 10.404], [4.114, 5.325, 6.611], [0.811, 6.047, 8.304], [7.326, 1.817, 5.339], [8.305, 6.476, 10.409], [4.645, 6.571, 11.021], [4.641, 9.794, 10.629], [5.766, 7.458, 11.839], [1.43, 6.865, 7.052], [9.532, 1.01, 13.228], [1.761, 5.754, 5.901], [8.452, 0.965, 10.536], [8.997, 10.182, 9.649], [8.563, 4.352, 5.069], [4.291, 8.826, 9.359], [5.712, 1.647, 7.453], [5.94, 9.02, 11.249], [5.797, 2.002, 5.882], [9.708, 6.533, 11.156], [2.737, 7.598, 7.682], [9.898, 2.016, 5.373], [8.889, 3.353, 21.732], [10.362, 10.352, 23.117], [3.274, 0.913, 14.239], [10.364, 3.352, 23.117], [2.525, 8.602, 22.014], [10.138, 8.8, 19.482], [1.158, 5.1, 23.484], [3.638, 6.852, 21.729], [7.178, 3.869, 17.574], [6.359, 6.854, 21.535], [9.217, 1.603, 23.545], [3.966, 5.102, 23.543], [8.887, 6.855, 21.733], [5.97, 1.268, 14.612], [6.468, 3.426, 19.412], [4.467, 2.531, 14.495], [1.158, 8.602, 23.487], [7.66, 5.133, 19.873], [6.358, 10.352, 21.536], [6.356, 10.576, 19.41], [1.869, 7.224, 17.45], [1.006, 6.768, 19.426], [1.112, 3.351, 21.529], [6.406, 1.601, 23.492], [3.64, 3.352, 21.728], [9.218, 8.604, 23.546], [5.112, 3.351, 23.119], [5.19, 1.91, 19.108], [7.776, 1.603, 22.021], [3.965, 1.603, 23.542], [4.579, 10.098, 18.539], [2.355, 1.464, 19.936], [7.777, 5.103, 22.019], [9.98, 6.831, 17.957], [6.151, 6.614, 19.442], [0.985, 10.314, 19.48], [1.109, 10.351, 21.53], [5.128, 4.903, 19.384], [1.11, 6.852, 21.53], [9.219, 5.104, 23.544], [10.732, 6.977, 16.018], [7.774, 8.603, 22.022], [2.527, 5.1, 22.014], [10.289, 1.325, 19.285], [3.403, 8.661, 17.683], [3.49, 1.438, 18.19], [10.259, 4.976, 19.496], [5.109, 10.351, 23.12], [2.298, 8.532, 19.803], [4.739, 7.274, 18.191], [7.44, 6.82, 17.859], [8.92, 4.989, 17.909], [2.526, 1.602, 22.013], [10.363, 6.852, 23.116], [4.038, 2.38, 16.529], [6.407, 5.101, 23.489], [2.264, 5.286, 19.816], [5.11, 6.85, 23.119], [6.362, 3.351, 21.535], [8.59, 8.484, 18.277], [4.153, 8.81, 15.866], [7.538, 10.177, 17.858], [3.965, 8.602, 23.541], [7.211, 8.585, 19.869], [1.158, 1.603, 23.484], [7.537, 1.655, 19.917], [2.08, 10.414, 17.677], [7.323, 8.817, 14.802], [0.646, 3.132, 19.32], [3.637, 10.352, 21.729], [8.886, 10.353, 21.732], [6.406, 8.602, 23.494], [0.368, 8.675, 11.813], [5.28, 7.68, 13.33], [9.524, 8.786, 16.426], [10.111, 4.761, 13.156], [2.111, 3.568, 14.148], [9.425, 5.534, 15.869], [4.321, 2.774, 12.567], [0.502, 0.631, 12.674], [6.047, 6.715, 15.578], [9.912, 3.307, 17.569], [7.876, 1.748, 16.278], [1.097, 1.817, 15.748], [3.456, 4.952, 17.464], [2.647, 1.585, 12.23], [2.028, 2.946, 17.934], [4.977, 9.831, 14.166], [1.69, 6.014, 14.94]]}, "notes_on_the_results": {"known_limit": "Where our DFT code holds a lanthanide's 4f shell in the core, it uses pslibrary's PAW files with an added f projector. That projector was set by agreement with VASP, so a repeat in VASP isn't wholly independent. "}, "run_times": ["melt and quench of 2 cells with the learned potential PET-MAD, 64 runs (161 atoms): 2,192 to 5,043 s each on 4 vCPUs (AMD EPYC, Intel Xeon).", "r²SCAN relaxation in our DFT code, 128 runs (161 atoms): 113 to 1,314 s each on 16 vCPUs (AMD EPYC, Intel Xeon).", "HSE06 single point in our DFT code, 4 runs (161 atoms): 537 to 1,134 s each on 16 vCPUs (AMD EPYC, Intel Xeon)."]}